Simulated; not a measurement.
{"formula": "Ti6BeSb2", "space_group": "P-62m", "property": "optical response and colour of a metal", "method": {"name": "r²SCAN", "program": "dft", "known_error": "In our tests on 21 metals, its reflectance near 633 nm missed the measured one by 4 percentage points in the median, but by 19 to 28 in copper, TiN and AuAl₂, and in an earlier test by 38 in VN."}, "notes": ["The spectrum is that of independent particles, without local fields or spin–orbit coupling. The free electrons' damping isn't calculated, but taken as 0.1 eV. The transitions between bands are smeared by 0.1 eV, and their lifetimes, which would smooth peaks and dips, are left out.", "A reflectance is a flat surface's at normal incidence, and the colour is that of its mirror reflection in daylight. They and ε are means over polarisations. The film is free-standing and has that mean ε, and the sunlight is AM1.5G. The sphere is far smaller than the wavelength, and a value for a range is a mean over photon energy.", "The lowest plasmon is taken as the first energy at which ε₁ rises through zero with an ε₂ under 2, or under 5 if that zero is sharp. The strongest peak of energy loss can lie far higher. Over 8 eV ε₁ often grazes zero, so the plasmon can be many eV wide, and another zero could have counted. Its energy hasn't been tested against measurement."], "values": {"unscreened_plasma_energy_of_free_electrons_eV": 2.24, "least_unscreened_plasma_energy_over_polarisations_eV": 1.41, "polarisation_of_plasmon_and_onset": "along c", "lowest_plasmon_eV": 17.39, "interband_onset_eV": null, "reflectance_percent": {"450 nm": 50, "550 nm": 48, "633 nm": 52, "650 nm": 52}, "permittivity_at_633_nm": {"ε1": 2.2, "ε2": 20}, "interband_ε2": {"0.5 eV": 36, "0.75 eV": 46, "1 eV": 39, "1.25 eV": 28, "1.5 eV": 28, "2 eV": 19, "3 eV": 14, "5 eV": 7.9}, "colour_CIELAB": {"L*": 75, "a*": 2, "b*": -1, "C*": 2}, "sunlight_absorbed_by_an_opaque_piece_percent": 46, "daylight_through_a_10_nm_film_percent": 25, "width_of_hyperbolic_range_eV": 0.0, "absorption_of_a_small_sphere_in_water_um2_per_um3": {"400 to 700 nm": 14, "700 to 1350 nm": 4.6}, "mean_interband_ε2_from_800_to_2500_nm": 36}, "structure": {"cell": {"a": 7.092, "c": 3.569}, "sites": [["Ti", "3f", 0.3863, 0, 0], ["Ti", "3g", 0.771, 0, 0.5], ["Be", "1a", 0, 0, 0], ["Sb", "2d", "1/3", "2/3", 0.5]], "relaxed_in": "r²SCAN", "starting_structure": "a calculated one from the Open Quantum Materials Database"}, "ground_state": {"method": "r²SCAN", "program": "dft", "energy_above_hull_meV_per_atom": 0, "magnetic_order": "none"}, "notes_on_the_results": {"notes": ["The free electrons' plasma energy is 2.24 eV (1.4 across c and 3.3 along c). The plasmon is given for light polarised along c, where the crystal conducts best. That polarisation's ε₁ first rises through zero at 0.51 eV, but with an ε₂ of 29 that is too damped to count as a plasmon. The lowest zero that is sharp, or has little loss, is the plasmon at 17.39 eV.", "Up to 8 eV, the mean ε₂ of the transitions between bands has a local peak of 46 at 0.8 eV. For light polarised along c, the ε₂ of the transitions between bands is already over 1 at 0.3 eV, the lowest energy that is looked at, so no onset is given. A clear window, in which it stays under 1 just above the plasmon, is looked for only where the plasmon lies under 5 eV.", "The absorption of a small sphere of it in water has no strong, clear peak between 0.5 and 5 eV, but rises to 51 μm² per μm³ by 5 eV. The sphere's plasmon needs ε₁ near −3.5 and a small ε₂.", "From 2.94 eV to 3.61 eV, ε₁ is negative for one polarisation and positive for another, and that is the widest of several such stretches. But to count as hyperbolic it has to be larger in size than ε₂ in both, and no such range is 0.05 eV wide. Within that stretch it comes nearest at 3.48 eV, where ε is 5.6 + 15i across c and −2.9 + 10i along c."]}, "run_times": {"this_property": ["r²SCAN single point with independent-particle optics (9 atoms, 432 k-points, 130 bands, k·p interpolation between the k-points): 1.8 min on 4 vCPUs (Intel Xeon)."]}}